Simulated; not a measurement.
{"formula": "HgCdSe2", "space_group": "I-42d", "property": "refractive index and optical absorption", "method": {"name": "r²SCAN+rVV10 by independent particles, moved to HSE06's gap, without excitons, local fields, phonons or spin–orbit coupling", "program": "dft", "known_error": "In our tests on 54 crystals with direct gaps over 1.2 eV, it missed the refractive index measured below the gap by 3% on average, while Abbe numbers were about a quarter too high, and absorption near the edge was often only half the measured."}, "notes": ["The remaining notes are on the crystal's structure and ground state.", "The ground state's two gaps alone don't show whether spin–orbit coupling has inverted the bands."], "caution": "Some of these results are doubtful; see the notes after them.", "structure": {"cell": {"a": 6.117, "c": 12.268}, "sites": [["Hg", "4a", 0, 0, 0], ["Cd", "4b", 0, 0, 0.5], ["Se", "8d", 0.2531, 0.25, 0.125]], "relaxed_in": "r²SCAN+rVV10", "starting_structure": "a calculated one from the Alexandria database"}, "values": {"refractive_index_at_long_wavelengths": 2.93, "electronic_permittivity": 8.58, "refractive_index_at_589_nm": 2.88, "birefringence_at_long_wavelengths": 0.001, "birefringence_at_589_nm": 0.001, "abbe_number": null, "onset_of_direct_absorption_at_1_per_μm_eV": 0.69, "onset_above_band_gap_eV": 0.02, "onset_of_direct_absorption_at_10_per_μm_eV": 2.09, "direct_absorption_at_589_nm_per_μm": 10, "efficiency_of_an_ideal_solar_cell_0.5_μm_thick_by_direct_absorption_percent": 21.6}, "ground_state": {"method": "r²SCAN+rVV10", "program": "dft", "energy_above_hull_meV_per_atom": 17, "magnetic_order": "none"}, "notes_on_the_results": {"notes": ["Every transition is moved up by 0.50 eV, which makes the least direct gap 0.67 eV, as in HSE06. That is also its band gap.", "The transition across r²SCAN+rVV10's least direct gap, at Γ, is allowed: its Kane energy 2|p|²/m is 9.30 eV, as a mean over polarisations. That is summed over the 3 transitions within about 0.03 eV of the lowest.", "Up to 8 eV, the mean ε₂, smoothed by 0.1 eV, has peaks of 8.5 at 3.3 eV, 9.7 at 6.1 eV and 8.4 at 7.5 eV.", "Light of 589 nm lies above the direct gap, so the index there is the real part of a complex one, which we haven't tested and which can change fast with the wavelength. The mean index rises by 0.0898 from 656 to 486 nm, for an Abbe number of 21.0, which doesn't count, since the crystal absorbs at or near those wavelengths.", "Sunlight (AM1.5G) offers 61.1 mA/cm² above the band gap of 0.67 eV, of which a film 500 nm thick on a mirror, with no reflection at its front, absorbs 59.8. With only the radiative loss of a perfect absorber with that gap, a film's efficiency would be 21.6%. That is as uncertain as the absorption near the edge.", "The shift exceeds the gap that it corrects, so the strength of the absorption near the edge is uncertain.", "Spin–orbit coupling, which is left out, narrows the least direct gap by 0.13 eV, and may move the onsets by as much.", "The onsets share the error of HSE06's gap. In our tests on 27 semiconductors to which it gave under 1 eV, HSE06 missed the measured gap by 0.2 eV on average.", "The remaining notes are on the crystal's structure and ground state.", "In r²SCAN+rVV10, a gap as narrow as this crystal's is often half the real one, or less."]}, "run_times": {"this_property": ["HSE06 single point (8 atoms, 75 k-points): 20 s on 16 vCPUs (AMD EPYC).", "HSE06 single point with band energies (8 atoms, 75 k-points, bands at 3 k-points): 35 s on 16 vCPUs (AMD EPYC).", "r²SCAN+rVV10 single point with independent-particle optics (8 atoms, 147 k-points, 114 bands, k·p interpolation between the k-points): 62 s on 4 vCPUs (AMD EPYC).", "r²SCAN+rVV10 single point with independent-particle optics (8 atoms, 147 k-points, 1 k-point for the optics, 11 empty bands): 42 s on 4 vCPUs (AMD EPYC).", "Together these used 22 vCPU-minutes."]}}